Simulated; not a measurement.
{"material": "amorphous Ta₆₄Hf₃₆ oxide", "family": "amorphous high-κ oxides", "design": {"base": "Hf", "second": "Ta", "second_percent": 64, "third": null, "third_percent": 0, "fourth": null, "fourth_percent": 0, "nitrogen": 0}, "nominal_atomic_percent": {"Hf": 10.84, "O": 69.88, "Ta": 19.28}, "method": "One cell of this glass, which learned potentials quenched from the melt and DFT then relaxed. One cell's values scatter about the glass's. Springs kept the hot anions from pairing. So fast a quench leaves more disorder than a real glass has, and the composition may really crystallise or unmix. VASP then calculated the cells in r²SCAN+rVV10 at one k-point, without spin. A learned potential proposes how the ions follow a strain or a field, and directions in which it slides are pinned. That can leave one cell's modulus a fifth too high. The moduli are Voigt's averages, an upper bound. Neighbours are counted within 1.32 times the cation's usual distance to its three nearest anions, and their means are over the cations. The mean bond length averages each kind of bond's median. The formation energy is from the elements' crystals and molecules, with no correction. The electrons' responses are plain r²SCAN's. The spectrum is of independent electrons on a finer mesh, with the empty bands raised by HSE06's shift. Tauc's line is fitted where α is 30,000 to 200,000 per cm, and no gap is given where it ends well below the cells' lowest transitions. The index is at 633 nm, from ε∞ in a finite field, with that spectrum's dispersion.", "check_against_measurements": {"summary": "Against measurements on dense films and bulk glasses of oxides and oxynitrides, this method's mean error, and its root-mean-square error in a change, were: density 1% low and 5% (45 cases); Young's modulus 18% low and 21% (29 cases); index 1% high and 3% (34 cases); dielectric constant κ 3% low and 37% (76 cases); Tauc gap 13% low and 23% (31 cases, and 1 with no value). Over amorphous materials of all sorts, they were 1% high and 2% for 50 bond lengths, and 1% high and 13% for 53 coordination numbers. No formation energy or thermal conductivity was compared.", "properties": {"density": {"bar": "met", "least_change_taken_as_resolved": "12%"}, "Young's modulus": {"bar": "missed, with an error in a change of 21% (23% among films), against a bar of 11% and 64% for predicting no change", "least_change_taken_as_resolved": "26%"}, "refractive index": {"bar": "missed, with an error in a change of 4.1% among films, against a bar of 3.5% and 19% for predicting no change", "least_change_taken_as_resolved": "7%"}, "dielectric constant κ": {"bar": "missed, with an error in a change of 37% (45% among films), against a bar of 15% and 90% for predicting no change", "least_change_taken_as_resolved": "57%"}, "Tauc gap": {"bar": "missed, with an error in a change of 23%, against a bar of 9% and 39% for predicting no change", "least_change_taken_as_resolved": "26%"}, "mean bond length": {"bar": "missed, with an error in a change of 2.7% among films, against a bar of 2% and 22% for predicting no change", "least_change_taken_as_resolved": "4%"}, "mean coordination number": {"bar": "missed, with an error in a change of 13% (15% among films), against a bar of 10% and 69% for predicting no change", "least_change_taken_as_resolved": "17%"}}}, "atoms_in_the_cell": {"Hf": 11, "O": 72, "Ta": 20}, "density_g_per_cm3": 8.562, "youngs_modulus_gpa": 101.019, "mean_coordination": 6.194, "mean_bond_length_angstrom": 2.031, "formation_energy_ev_per_atom": -3.248, "static_dielectric_constant": 20.401, "refractive_index": 2.138, "tauc_gap_ev": 4.748, "bulk_modulus_gpa": 87.861, "shear_modulus_gpa": 38.605, "electronic_dielectric_constant": 4.399, "hse06_gap_between_levels_at_gamma_ev": 4.728, "failures": [], "structure_from_the_learned_potential": {"cubic_cell_side_angstrom": 11.032, "positions_angstrom": {"Hf": [[2.385, 2.45, 5.222], [9.034, 7.262, 2.296], [9.633, 10.383, 3.27], [0.147, 5.17, 1.178], [8.268, 5.692, 10.573], [8.64, 2.765, 2.28], [2.596, 2.458, 8.853], [3.349, 7.938, 1.199], [0.782, 7.758, 4.092], [5.552, 7.431, 8.602], [0.057, 1.045, 0.72]], "O": [[6.424, 0.703, 9.069], [8.392, 3.594, 4.445], [4.777, 2.956, 1.464], [5.537, 9.253, 9.776], [9.686, 1.87, 10.451], [8.206, 9.102, 7.289], [10.493, 8.601, 2.762], [3.798, 0.973, 9.548], [10.231, 3.99, 6.784], [7.254, 2.251, 0.617], [9.271, 0.76, 1.694], [5.266, 8.592, 1.237], [9.505, 4.649, 9.292], [2.891, 9.453, 10.569], [2.53, 0.293, 4.8], [0.584, 1.337, 5.95], [9.38, 0.797, 4.671], [5.692, 2.873, 7.115], [8.723, 2.294, 6.779], [1.193, 5.617, 7.666], [7.976, 6.492, 3.89], [4.239, 6.03, 1.544], [0.179, 9.699, 4.814], [6.179, 7.829, 6.606], [8.97, 0.593, 8.496], [4.405, 6.955, 4.479], [3.107, 2.166, 6.993], [4.417, 0.369, 2.466], [0.676, 3.069, 0.897], [6.483, 4.763, 10.791], [3.099, 3.349, 10.654], [8.152, 9.377, 4.387], [1.302, 7.773, 0.616], [0.515, 0.146, 2.585], [3.571, 4.229, 5.263], [2.173, 4.618, 2.298], [4.004, 6.853, 9.941], [5.921, 5.417, 8.329], [2.769, 2.224, 3.211], [3.336, 4.362, 8.379], [0.313, 10.558, 10.49], [6.223, 5.146, 5.812], [6.576, 10.903, 0.639], [2.3, 8.716, 5.624], [0.808, 3.677, 5.033], [9.821, 6.617, 0.494], [7.202, 4.299, 2.303], [10.232, 8.304, 9.469], [9.354, 4.254, 1.039], [5.167, 9.509, 5.044], [10.916, 10.043, 7.487], [2.211, 1.053, 1.012], [3.951, 6.526, 7.143], [7.288, 7.407, 9.796], [7.819, 2.683, 9.083], [1.394, 5.478, 10.49], [10.58, 6.897, 5.519], [2.42, 10.578, 7.808], [4.289, 8.958, 7.715], [1.855, 6.026, 4.922], [5.227, 4.805, 3.417], [0.588, 2.514, 8.802], [1.788, 7.828, 8.788], [2.735, 9.448, 2.406], [2.41, 7.131, 2.886], [7.314, 6.848, 1.153], [6.798, 0.201, 6.343], [8.293, 10.003, 10.236], [8.24, 9.117, 1.744], [7.01, 1.567, 3.132], [10.364, 2.725, 3.284], [10.784, 6.128, 2.882]], "Ta": [[2.548, 2.959, 1.334], [3.359, 5.568, 3.68], [5.58, 4.704, 1.349], [10.066, 2.453, 5.163], [0.905, 8.759, 10.171], [2.46, 6.041, 9.119], [1.243, 10.482, 6.246], [2.482, 0.161, 2.863], [9.752, 2.966, 8.555], [4.117, 8.16, 5.894], [7.045, 1.666, 7.531], [5.88, 1.241, 1.766], [9.352, 9.745, 8.54], [0.41, 5.348, 6.066], [3.877, 10.199, 9.166], [6.965, 9.434, 5.776], [7.886, 0.943, 10.339], [6.9, 8.75, 0.364], [7.083, 4.938, 4.206], [4.835, 4.639, 7.063]]}}, "structure_relaxed_by_dft": {"cubic_cell_side_angstrom": 10.931, "positions_angstrom": {"Hf": [[2.443, 2.48, 5.205], [8.943, 7.278, 2.495], [9.717, 10.422, 3.417], [10.918, 4.901, 1.549], [8.261, 5.367, 10.559], [8.476, 2.544, 2.43], [2.697, 2.279, 8.738], [3.197, 7.831, 1.138], [0.964, 7.928, 4.0], [5.33, 7.125, 8.537], [0.122, 0.99, 0.763]], "O": [[6.261, 0.473, 8.608], [8.045, 3.234, 4.505], [4.691, 2.941, 1.47], [5.582, 8.979, 9.559], [9.496, 1.657, 10.41], [8.373, 8.839, 7.119], [10.453, 8.624, 2.736], [4.036, 1.14, 9.704], [9.58, 4.722, 5.749], [7.229, 2.036, 0.614], [9.286, 0.709, 1.794], [5.115, 8.427, 1.179], [9.405, 4.426, 9.184], [3.042, 9.468, 10.302], [2.733, 0.347, 4.875], [0.721, 1.399, 5.952], [9.393, 1.161, 4.446], [5.934, 2.826, 6.719], [9.04, 2.478, 6.89], [0.733, 5.486, 7.749], [7.833, 6.401, 3.973], [4.048, 5.93, 1.507], [0.245, 9.894, 4.834], [6.128, 7.78, 6.649], [8.915, 0.527, 8.333], [4.185, 7.135, 4.207], [3.529, 2.486, 6.898], [4.382, 0.12, 2.345], [0.658, 2.927, 0.93], [6.472, 4.45, 10.705], [2.901, 3.379, 10.449], [8.232, 9.145, 4.209], [1.272, 7.973, 0.446], [0.625, 0.253, 2.632], [3.514, 4.267, 5.112], [2.057, 4.437, 2.389], [3.751, 6.664, 9.874], [5.61, 5.114, 8.339], [2.766, 2.186, 3.239], [3.025, 4.376, 8.231], [0.357, 10.598, 10.241], [6.018, 5.16, 5.818], [6.271, 10.738, 0.364], [2.347, 8.8, 5.631], [0.87, 3.75, 5.341], [9.583, 6.415, 0.768], [7.078, 4.053, 2.422], [10.208, 8.185, 9.448], [9.144, 3.994, 1.005], [5.29, 9.424, 4.991], [0.18, 9.894, 7.642], [2.301, 1.012, 1.03], [3.972, 6.433, 6.932], [7.12, 7.076, 9.829], [7.609, 2.479, 8.981], [1.096, 5.411, 10.678], [10.674, 7.392, 5.574], [2.618, 0.114, 7.844], [4.112, 8.969, 7.634], [1.836, 6.133, 4.87], [5.184, 4.923, 3.397], [0.66, 2.394, 8.732], [1.771, 7.634, 8.565], [2.514, 9.212, 2.658], [2.13, 6.893, 2.607], [6.959, 6.488, 1.347], [7.148, 0.134, 6.072], [8.158, 9.806, 10.033], [8.052, 8.876, 1.554], [6.805, 1.338, 3.061], [10.267, 3.298, 3.219], [10.57, 6.109, 3.141]], "Ta": [[2.614, 2.919, 1.291], [3.276, 5.574, 3.563], [5.732, 4.987, 1.377], [10.028, 2.866, 5.094], [1.068, 8.863, 9.823], [2.096, 5.823, 9.186], [1.377, 10.507, 6.272], [2.572, 0.133, 2.938], [9.727, 2.646, 8.766], [4.167, 8.09, 5.844], [7.2, 1.635, 7.242], [5.704, 1.248, 1.638], [9.364, 9.555, 8.464], [0.27, 5.659, 5.966], [4.196, 10.296, 9.051], [7.072, 9.229, 5.659], [7.597, 0.781, 10.1], [6.731, 8.535, 0.27], [6.975, 4.821, 4.303], [4.606, 4.388, 6.937]]}}, "run_times": ["melt and quench on the learned potential PET-MAD-S 1.6, 3 runs (103 atoms): 5,179 to 5,511 s each on 4 vCPUs (AMD EPYC).", "r²SCAN+rVV10 relaxation in VASP, 6 runs (96 to 103 atoms): 617 to 3,666 s each on 16 vCPUs (AMD EPYC, Intel Xeon).", "r²SCAN response to a field in VASP, 4 runs (96 to 103 atoms): 1,430 to 2,999 s each on 16 vCPUs (AMD EPYC, Intel Xeon).", "r²SCAN+rVV10 force constants in VASP, 4 runs (96 to 103 atoms): 521 to 688 s each on 16 vCPUs (AMD EPYC, Intel Xeon).", "r²SCAN+rVV10 elastic constants in VASP, 6 runs (96 to 103 atoms): 756 to 1,536 s each on 16 vCPUs (AMD EPYC, Intel Xeon).", "HSE06 levels in VASP, 4 runs (96 to 103 atoms): 268 to 416 s each on 16 vCPUs (AMD EPYC, Intel Xeon).", "r²SCAN optical spectrum in VASP, 4 runs (96 to 103 atoms): 710 to 1,037 s each on 16 vCPUs (AMD EPYC, Intel Xeon).", "melt and quench on the learned potential PET-MAD-S 1.6 (with VASP's single points, to correct its pressure), 3 runs (96 to 103 atoms): 7,442 to 8,155 s each on 4 vCPUs (AMD EPYC).", "r²SCAN response to a field in VASP (again, by damped steps, as the Born charges had missed their sum rule) (96 atoms): 2,935 s on 16 vCPUs (AMD EPYC)."]}